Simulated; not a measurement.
{"material": "amorphous P₂O₅ on monolayer MoSe₂", "family": "amorphous insulators on monolayer channels", "design": {"channel": "MoSe2", "host": "P", "guest": null, "share": 0.5, "nitrogen": 0}, "what": "one periodic stack of amorphous P₂O₅ and monolayer MoSe₂, with two interfaces", "formula": "Mo12H8O99P38Se24", "method": "A stack is periodic, with one perfect trigonal prismatic sheet of 12 formula units between the two faces of a film of the insulator. The film was melted and quenched alone by the learned potential PET-MAD, with every mass set to 25 u, and four hydrogens on each face, which extra anions balance (two H₂O in an oxide). Restraints kept it within 21 Å, the anions apart, and each hydrogen on an anion near its face. That potential, with D3's dispersion, laid the sheet on the film and set the stack's height. Then r²SCAN+rVV10 relaxed its atoms for up to about eight steps at Γ, and r²SCAN at one other k-point lined up the sheet and the film's middle by the potentials at their atoms. The insulator's edges are medians over 6 cells of the glass alone, which PET-MAD quenched and r²SCAN relaxed. They are from PBE0 with 1/ε∞ of exact exchange, in one snapshot of PET-MAD's zero-point and 300 K vibrations. The sheet is cut from the 2H crystal, as r²SCAN+rVV10 relaxes that. Its edges are the free sheet's in HSE06, each moved as spin–orbit coupling moves r²SCAN's. The code is our DFT code, but for the crystal, the spin–orbit shifts and the glass's ε∞, which are VASP's.", "check_against_measurements": {"summary": "This method failed its check, against 20 barriers for holes by photoemission on MoS₂ and WS₂ of one or more layers. A change of insulator was 1.31 eV off (root mean square), where 0.5 was allowed and predicting no change gives 1.28. The values were 1.0 eV off, and the worst, one each of TiO₂ and ZnO, 2.5 eV. Three changes of channel on silica were 0.95 eV off, against 0.57. Six conduction edges by internal photoemission were from 0.4 eV too low to 1.4 eV too high. These figures are from before hydrogen was tethered to the anions in the melt. The channel's gap, which the barrier for electrons subtracts, is unchecked, as are the density, the permittivity and the bonds.", "properties": {}}, "caveats": ["The barriers rest on the dipoles of the film's faces, which the potential and the assumed amount of hydrogen set, and the standard errors leave that out. The potential feels no long-range field, and nothing keeps a film unpolarised. So a stack's barriers are for the film's middle, between faces whose own can differ by 2 eV. An insulator that is grown on a sheet may meet it quite differently, and its screening of the sheet's gap isn't included.", "A stack has a gap if r²SCAN gives it over 0.3 eV at its one k-point. The others are averaged in, and the mean is unsound if they are the majority.", "By our own rule, a cell is partly crystallised if its cations' strongest Bragg peak is over half a perfect crystal's. Glassy ones have 0.15 to 0.4 of it, and some lie between.", "The hybrid's gaps of these glasses can miss those of real films by about 2 eV either way. Silica's is 9.9 eV against a measured 8.9 (Afanas'ev and Stesmans, 2000).", "The quick quench leaves defects in some films, such as molecules of water, or silicon with under four anions."], "this_stack": {"electron_barrier_ev": 1.399, "hole_barrier_ev": 5.71, "r2scan_gap_at_one_k_point_ev": 2.005}, "mean_of_all_stacks": {"electron_barrier_ev": 2.018, "hole_barrier_ev": 5.092, "percent_with_a_gap": 81.25}, "partly_crystallised": false, "strongest_bragg_peak_of_the_cations": 0.267, "closest_pair_across_without_hydrogen": {"atoms": "Se–O", "angstrom": 2.78}, "hydrogens_on_no_anion": 0, "oxygens_with_two_or_more_hydrogens": 1, "quench_ps": 15.0, "structure_from_learned_potential": {"lattice_angstrom": [[11.46, 0.0, 0.0], [-5.73, 9.924, 0.0], [0.0, 0.0, 26.52]], "sites_fractional": [["Mo", 0.1567, 0.6592, 0.0566], ["Se", 0.823, 0.327, 0.9945], ["Se", 0.8232, 0.3262, 0.1193], ["Mo", 0.323, 0.9921, 0.0564], ["Se", 0.9897, 0.6588, 0.994], ["Se", 0.9907, 0.6608, 0.1189], ["Mo", 0.157, 0.1598, 0.056], ["Se", 0.8224, 0.8262, 0.9941], ["Se", 0.8247, 0.8284, 0.1185], ["Mo", 0.3234, 0.4927, 0.057], ["Se", 0.9902, 0.1605, 0.9938], ["Se", 0.9906, 0.1598, 0.1188], ["Mo", 0.4897, 0.8257, 0.057], ["Se", 0.1575, 0.4928, 0.9946], ["Se", 0.1563, 0.4928, 0.1192], ["Mo", 0.4898, 0.3267, 0.0573], ["Se", 0.1568, 0.9927, 0.9935], ["Se", 0.1565, 0.9929, 0.1176], ["Mo", 0.6564, 0.6609, 0.0577], ["Se", 0.3249, 0.3274, 0.9942], ["Se", 0.322, 0.3251, 0.1194], ["Mo", 0.8235, 0.9937, 0.0563], ["Se", 0.4903, 0.6597, 0.9946], ["Se", 0.4887, 0.6589, 0.1197], ["Mo", 0.6564, 0.1597, 0.0569], ["Se", 0.3235, 0.8255, 0.994], ["Se", 0.3228, 0.8259, 0.1192], ["Mo", 0.8236, 0.4937, 0.0574], ["Se", 0.4893, 0.1594, 0.9949], ["Se", 0.489, 0.1588, 0.1194], ["Mo", 0.99, 0.8261, 0.056], ["Se", 0.6574, 0.4964, 0.9964], ["Se", 0.6561, 0.4933, 0.1201], ["Mo", 0.9901, 0.3266, 0.0567], ["Se", 0.6559, 0.9929, 0.9942], ["Se", 0.657, 0.9933, 0.1189], ["O", 0.896, 0.3567, 0.3953], ["O", 0.6419, 0.607, 0.762], ["P", 0.9549, 0.336, 0.6154], ["O", 0.4314, 0.994, 0.8631], ["P", 0.9435, 0.4407, 0.8335], ["O", 0.5554, 0.314, 0.2917], ["O", 0.0979, 0.4201, 0.6219], ["O", 0.8627, 0.3184, 0.6641], ["O", 0.4773, 0.3449, 0.5783], ["O", 0.8656, 0.1653, 0.3385], ["O", 0.6881, 0.28, 0.7268], ["P", 0.4757, 0.4996, 0.3825], ["O", 0.5627, 0.8212, 0.2233], ["O", 0.4166, 0.4082, 0.7894], ["P", 0.7894, 0.0924, 0.4865], ["O", 0.0759, 0.1391, 0.5624], ["O", 0.805, 0.243, 0.2604], ["P", 0.3377, 0.6205, 0.4336], ["O", 0.3495, 0.5343, 0.4796], ["P", 0.3133, 0.2342, 0.4429], ["O", 0.0995, 0.7147, 0.7243], ["O", 0.1076, 0.3697, 0.5091], ["O", 0.0129, 0.0709, 0.7599], ["O", 0.9008, 0.3153, 0.8066], ["O", 0.6993, 0.409, 0.6466], ["O", 0.8264, 0.0311, 0.5326], ["O", 0.2431, 0.7519, 0.6423], ["O", 0.6514, 0.8213, 0.8594], ["O", 0.8054, 0.6209, 0.2383], ["O", 0.4962, 0.1022, 0.7762], ["P", 0.4401, 0.7146, 0.7278], ["O", 0.0539, 0.8842, 0.3864], ["O", 0.8402, 0.8948, 0.6993], ["O", 0.2092, 0.9282, 0.4558], ["P", 0.9791, 0.3189, 0.366], ["O", 0.4706, 0.4697, 0.3243], ["O", 0.6326, 0.0098, 0.8143], ["P", 0.7463, 0.1379, 0.3062], ["O", 0.4544, 0.7775, 0.3122], ["O", 0.3186, 0.4342, 0.5635], ["O", 0.7592, 0.7197, 0.6327], ["O", 0.2465, 0.4715, 0.8233], ["O", 0.3348, 0.3483, 0.6522], ["O", 0.3011, 0.0115, 0.3045], ["P", 0.6665, 0.3563, 0.8598], ["P", 0.6571, 0.6607, 0.5867], ["O", 0.525, 0.7537, 0.6839], ["O", 0.8903, 0.3881, 0.575], ["O", 0.2285, 0.1203, 0.7203], ["O", 0.7885, 0.8308, 0.245], ["O", 0.3792, 0.3427, 0.4028], ["P", 0.8787, 0.7744, 0.2483], ["O", 0.3598, 0.5557, 0.7374], ["O", 0.574, 0.5652, 0.8562], ["P", 0.5573, 0.1369, 0.72], ["O", 0.9381, 0.4897, 0.232], ["O", 0.5763, 0.0329, 0.6973], ["O", 0.3052, 0.1605, 0.8841], ["P", 0.3001, 0.0725, 0.6799], ["O", 0.4338, 0.9682, 0.4371], ["O", 0.4518, 0.4076, 0.2317], ["O", 0.1809, 0.1168, 0.4209], ["P", 0.5435, 0.9191, 0.433], ["O", 0.8726, 0.4673, 0.4872], ["O", 0.0095, 0.4064, 0.3094], ["O", 0.8731, 0.1223, 0.4426], ["O", 0.7713, 0.9376, 0.7773], ["O", 0.6237, 0.4038, 0.8105], ["O", 0.6738, 0.9976, 0.2855], ["P", 0.8859, 0.8605, 0.6472], ["O", 0.1946, 0.07, 0.2297], ["O", 0.5916, 0.3498, 0.9048], ["O", 0.2729, 0.0695, 0.6271], ["P", 0.298, 0.4391, 0.7783], ["P", 0.2472, 0.4046, 0.5111], ["O", 0.5146, 0.772, 0.7813], ["P", 0.7775, 0.3827, 0.6827], ["O", 0.0047, 0.8364, 0.2141], ["P", 0.5407, 0.0709, 0.8282], ["P", 0.4046, 0.4135, 0.6064], ["O", 0.6328, 0.9789, 0.4819], ["O", 0.31, 0.2367, 0.3012], ["O", 0.3991, 0.1669, 0.4549], ["O", 0.0903, 0.4871, 0.7277], ["O", 0.4492, 0.9462, 0.2484], ["O", 0.0543, 0.4882, 0.8744], ["O", 0.1024, 0.3156, 0.3762], ["O", 0.892, 0.1816, 0.6031], ["P", 0.2391, 0.7884, 0.6939], ["P", 0.8117, 0.3599, 0.5233], ["O", 0.6066, 0.5827, 0.4042], ["P", 0.6429, 0.8772, 0.8108], ["O", 0.9908, 0.5695, 0.7972], ["O", 0.8782, 0.5107, 0.7144], ["O", 0.6129, 0.9606, 0.3855], ["P", 0.9747, 0.9134, 0.3418], ["O", 0.5473, 0.426, 0.4885], ["O", 0.6207, 0.3471, 0.3848], ["P", 0.4454, 0.3593, 0.2826], ["O", 0.5213, 0.5633, 0.6157], ["O", 0.0595, 0.1704, 0.6726], ["P", 0.0932, 0.9577, 0.4387], ["O", 0.2149, 0.6245, 0.4277], ["O", 0.6977, 0.5571, 0.5631], ["O", 0.193, 0.3071, 0.7505], ["O", 0.865, 0.9301, 0.3593], ["P", 0.8915, 0.9189, 0.7556], ["O", 0.7714, 0.2095, 0.5106], ["O", 0.4549, 0.1736, 0.6954], ["P", 0.3592, 0.0146, 0.4751], ["O", 0.7959, 0.4219, 0.3112], ["P", 0.8983, 0.4011, 0.2759], ["P", 0.5965, 0.4163, 0.5378], ["O", 0.3327, 0.7631, 0.7332], ["O", 0.8668, 0.9571, 0.6107], ["O", 0.3751, 0.5562, 0.3874], ["O", 0.3878, 0.0158, 0.528], ["P", 0.2293, 0.0785, 0.2842], ["O", 0.4679, 0.7629, 0.4458], ["O", 0.276, 0.2869, 0.4898], ["O", 0.6528, 0.2158, 0.8456], ["P", 0.5727, 0.5119, 0.8025], ["P", 0.5173, 0.8692, 0.2703], ["O", 0.9184, 0.8228, 0.7805], ["O", 0.6654, 0.3287, 0.5432], ["O", 0.6505, 0.7538, 0.5518], ["O", 0.8243, 0.4474, 0.8643], ["O", 0.6433, 0.1755, 0.3303], ["P", 0.6541, 0.3204, 0.3354], ["O", 0.2782, 0.9386, 0.7078], ["O", 0.9917, 0.9307, 0.476], ["P", 0.0222, 0.5612, 0.7394], ["O", 0.9413, 0.7918, 0.3051], ["P", 0.122, 0.1707, 0.7197], ["P", 0.9365, 0.0861, 0.5759], ["O", 0.0939, 0.0415, 0.3157], ["O", 0.0117, 0.8603, 0.6503], ["H", 0.3886, 0.9623, 0.2716], ["H", 0.6444, 0.8126, 0.2304], ["H", 0.8631, 0.5794, 0.2334], ["H", 0.0809, 0.9354, 0.2196], ["H", 0.1326, 0.4828, 0.8608], ["H", 0.3895, 0.2359, 0.8951], ["H", 0.6072, 0.6647, 0.8585], ["H", 0.3248, 0.0881, 0.881]]}, "structure_after_r2scan": {"lattice_angstrom": [[11.46, 0.0, 0.0], [-5.73, 9.924, 0.0], [0.0, 0.0, 26.52]], "sites_fractional": [["Mo", 0.1814, 0.6599, 0.0551], ["Se", 0.8472, 0.3268, 0.9928], ["Se", 0.8481, 0.3256, 0.1181], ["Mo", 0.3478, 0.9924, 0.055], ["Se", 0.0142, 0.6588, 0.9924], ["Se", 0.0157, 0.6614, 0.1179], ["Mo", 0.1811, 0.1597, 0.0542], ["Se", 0.8466, 0.8259, 0.9922], ["Se", 0.8484, 0.8282, 0.1171], ["Mo", 0.3478, 0.4927, 0.055], ["Se", 0.0144, 0.1604, 0.9917], ["Se", 0.0151, 0.1596, 0.1174], ["Mo", 0.5143, 0.8261, 0.0552], ["Se", 0.1815, 0.4933, 0.9924], ["Se", 0.1811, 0.4928, 0.1177], ["Mo", 0.5148, 0.3267, 0.0553], ["Se", 0.1815, 0.9923, 0.9917], ["Se", 0.1809, 0.9931, 0.1166], ["Mo", 0.681, 0.661, 0.056], ["Se", 0.3492, 0.3269, 0.9921], ["Se", 0.3464, 0.325, 0.1173], ["Mo", 0.848, 0.994, 0.0545], ["Se", 0.5149, 0.6597, 0.9925], ["Se", 0.513, 0.6589, 0.1181], ["Mo", 0.6808, 0.1596, 0.0553], ["Se", 0.3481, 0.8259, 0.9923], ["Se", 0.3478, 0.8263, 0.118], ["Mo", 0.8489, 0.4938, 0.0561], ["Se", 0.5142, 0.1594, 0.9929], ["Se", 0.5138, 0.1593, 0.1181], ["Mo", 0.0141, 0.8262, 0.0545], ["Se", 0.684, 0.4969, 0.9948], ["Se", 0.6809, 0.4931, 0.1187], ["Mo", 0.0146, 0.3263, 0.0549], ["Se", 0.6802, 0.9932, 0.9922], ["Se", 0.6817, 0.9934, 0.1176], ["O", 0.8856, 0.3548, 0.3998], ["O", 0.6321, 0.5861, 0.7548], ["P", 0.9525, 0.3351, 0.6174], ["O", 0.3966, 0.961, 0.856], ["P", 0.9116, 0.418, 0.8339], ["O", 0.5536, 0.319, 0.2901], ["O", 0.095, 0.4158, 0.6264], ["O", 0.856, 0.316, 0.6647], ["O", 0.4779, 0.3448, 0.5779], ["O", 0.865, 0.1728, 0.3406], ["O", 0.6767, 0.2775, 0.7253], ["P", 0.475, 0.5038, 0.383], ["O", 0.5601, 0.8222, 0.2259], ["O", 0.4033, 0.4005, 0.785], ["P", 0.7883, 0.0953, 0.4863], ["O", 0.0725, 0.143, 0.561], ["O", 0.811, 0.254, 0.2624], ["P", 0.3406, 0.6281, 0.4333], ["O", 0.3538, 0.5425, 0.4797], ["P", 0.3096, 0.2384, 0.4432], ["O", 0.0865, 0.7115, 0.7308], ["O", 0.113, 0.3816, 0.5119], ["O", 0.0052, 0.0725, 0.7583], ["O", 0.8621, 0.2992, 0.8019], ["O", 0.6973, 0.4104, 0.6453], ["O", 0.8206, 0.0319, 0.5332], ["O", 0.2092, 0.7394, 0.6445], ["O", 0.6447, 0.8181, 0.855], ["O", 0.8021, 0.6279, 0.24], ["O", 0.4863, 0.1042, 0.7761], ["P", 0.4292, 0.7129, 0.7253], ["O", 0.0503, 0.8881, 0.3885], ["O", 0.8282, 0.8988, 0.6979], ["O", 0.205, 0.9338, 0.4585], ["P", 0.9739, 0.3244, 0.3698], ["O", 0.473, 0.4746, 0.3256], ["O", 0.6181, 0.0087, 0.815], ["P", 0.7482, 0.1454, 0.3066], ["O", 0.4699, 0.7827, 0.3177], ["O", 0.3281, 0.4439, 0.5632], ["O", 0.7605, 0.7204, 0.6328], ["O", 0.2321, 0.462, 0.8207], ["O", 0.3295, 0.3421, 0.6505], ["O", 0.3038, 0.0212, 0.3194], ["P", 0.6384, 0.3455, 0.8625], ["P", 0.6549, 0.6596, 0.5882], ["O", 0.5077, 0.7491, 0.6797], ["O", 0.8946, 0.3916, 0.5761], ["O", 0.2211, 0.1186, 0.7196], ["O", 0.7934, 0.8427, 0.2464], ["O", 0.3742, 0.3464, 0.4033], ["P", 0.8798, 0.7818, 0.2488], ["O", 0.3509, 0.5553, 0.7362], ["O", 0.5621, 0.563, 0.8491], ["P", 0.5473, 0.1328, 0.7208], ["O", 0.9434, 0.503, 0.2364], ["O", 0.5683, 0.0279, 0.6999], ["O", 0.3266, 0.1696, 0.8606], ["P", 0.2896, 0.0668, 0.6794], ["O", 0.4263, 0.9682, 0.4376], ["O", 0.4449, 0.4144, 0.2328], ["O", 0.1745, 0.121, 0.4235], ["P", 0.5419, 0.9277, 0.4326], ["O", 0.8773, 0.4777, 0.4898], ["O", 0.0069, 0.4166, 0.3151], ["O", 0.8725, 0.1199, 0.4429], ["O", 0.7624, 0.9493, 0.7748], ["O", 0.606, 0.3905, 0.8097], ["O", 0.6788, 0.0064, 0.2852], ["P", 0.8823, 0.8633, 0.6484], ["O", 0.2096, 0.0607, 0.2363], ["O", 0.5702, 0.3602, 0.9054], ["O", 0.2614, 0.0625, 0.6265], ["P", 0.2877, 0.435, 0.7758], ["P", 0.2518, 0.4141, 0.5115], ["O", 0.5095, 0.775, 0.7768], ["P", 0.7701, 0.3807, 0.6828], ["O", 0.0072, 0.8382, 0.2161], ["P", 0.5147, 0.0582, 0.8288], ["P", 0.4051, 0.4126, 0.6064], ["O", 0.6298, 0.9885, 0.4822], ["O", 0.3097, 0.2419, 0.3037], ["O", 0.3948, 0.1704, 0.4552], ["O", 0.0798, 0.4854, 0.7307], ["O", 0.4439, 0.9415, 0.2554], ["O", 0.0214, 0.4503, 0.8737], ["O", 0.098, 0.324, 0.3814], ["O", 0.888, 0.1811, 0.6035], ["P", 0.2193, 0.7811, 0.6962], ["P", 0.8169, 0.3662, 0.5242], ["O", 0.6027, 0.5858, 0.4072], ["P", 0.6332, 0.8806, 0.8089], ["O", 0.9695, 0.5558, 0.8006], ["O", 0.8685, 0.5068, 0.7154], ["O", 0.615, 0.9763, 0.3862], ["P", 0.972, 0.9185, 0.3431], ["O", 0.5489, 0.4246, 0.4882], ["O", 0.6085, 0.3437, 0.3839], ["P", 0.4418, 0.3633, 0.2827], ["O", 0.524, 0.5587, 0.6191], ["O", 0.0508, 0.1605, 0.6697], ["P", 0.0875, 0.961, 0.4406], ["O", 0.218, 0.6332, 0.4288], ["O", 0.6971, 0.5593, 0.5628], ["O", 0.184, 0.3077, 0.7449], ["O", 0.8628, 0.9357, 0.3612], ["P", 0.8784, 0.9233, 0.7547], ["O", 0.7803, 0.2185, 0.5102], ["O", 0.445, 0.1659, 0.6936], ["P", 0.3562, 0.0194, 0.4757], ["O", 0.7916, 0.4264, 0.3135], ["P", 0.8992, 0.4113, 0.2791], ["P", 0.5981, 0.4174, 0.5377], ["O", 0.3201, 0.7589, 0.7321], ["O", 0.8672, 0.9556, 0.6087], ["O", 0.3743, 0.5612, 0.3874], ["O", 0.3905, 0.0231, 0.5282], ["P", 0.2339, 0.0799, 0.2912], ["O", 0.472, 0.7711, 0.4444], ["O", 0.2774, 0.2948, 0.4906], ["O", 0.6147, 0.198, 0.8532], ["P", 0.5614, 0.501, 0.7977], ["P", 0.5214, 0.8705, 0.2739], ["O", 0.899, 0.8232, 0.7797], ["O", 0.6694, 0.3321, 0.544], ["O", 0.6415, 0.7509, 0.5544], ["O", 0.7985, 0.428, 0.8659], ["O", 0.6409, 0.1794, 0.329], ["P", 0.6476, 0.3219, 0.3346], ["O", 0.2646, 0.9335, 0.7086], ["O", 0.9857, 0.9323, 0.478], ["P", 0.0085, 0.5558, 0.7436], ["O", 0.9406, 0.7982, 0.3069], ["P", 0.1141, 0.1679, 0.7175], ["P", 0.9334, 0.0872, 0.5753], ["O", 0.093, 0.0474, 0.3183], ["O", 0.0075, 0.8638, 0.6559], ["H", 0.3866, 0.954, 0.2805], ["H", 0.645, 0.8176, 0.2301], ["H", 0.8593, 0.587, 0.2333], ["H", 0.0894, 0.9323, 0.2228], ["H", 0.1021, 0.4518, 0.8596], ["H", 0.3498, 0.2253, 0.8905], ["H", 0.6005, 0.6633, 0.8521], ["H", 0.2993, 0.081, 0.8738]]}, "definitions": "The barrier for holes is the channel's valence edge less the insulator's, and that for electrons is the insulator's conduction edge less the channel's. By our own rule, the glass's valence edge passes over one filled level for every 20 anions, which in oxides usually puts it 0.2 to 0.7 eV under the highest, and with nitrogen can put it further. Its conduction edge passes over up to as many empty levels that are spread over fewer than ten atoms.", "run_times": ["r²SCAN and HSE06 on the channel in our DFT code, 2 runs (3 to 12 atoms): 10 to 58 s each on 16 vCPUs (AMD EPYC).", "melt, quench and vibrations of the glass with PET-MAD, 6 runs (112 atoms): 2,227 to 4,585 s each on 4 vCPUs (AMD EPYC).", "r²SCAN relaxation of the glass in our DFT code, 6 runs (112 atoms): 419 to 1,302 s each on 16 vCPUs (AMD EPYC, Intel Xeon).", "levels of the glass in our DFT code, once with HSE06 and twice with dielectric-dependent PBE0, 6 runs (112 atoms): 231 to 445 s each on 16 vCPUs (AMD EPYC, Intel Xeon).", "melt and quench of the film with PET-MAD, 16 runs (145 atoms): 1,246 to 2,628 s each on 4 vCPUs (AMD EPYC, Intel Xeon).", "relaxation of the sheet on the film with PET-MAD and D3, 16 runs (181 atoms): 330 to 642 s each on 4 vCPUs (AMD EPYC, Intel Xeon).", "r²SCAN+rVV10 relaxation of the stack in our DFT code, 16 runs (181 atoms): 85 to 397 s each on 16 vCPUs (AMD EPYC, Intel Xeon)."]}